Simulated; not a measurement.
{"material": "amorphous SiO₂/largely crystalline HfO₂ with an oxide layer of 50% Be and 50% Y", "family": "dipole layers between amorphous silica and largely crystalline hafnia", "design": {"dopant": "Be", "codopant": "Y", "share": 50}, "added_cations_1e14_per_cm2": {"Be": 3.63, "Y": 3.63}, "method": "Learned potentials made this structure. NEP89 quenched the two films, and PET-MAD relaxed them, and then, with every mass set to 25 u, melted the middle of the stack at 5000 K, held it at 3200 K for 4.5 ps, cooled it to 1400 K in 9 ps and then to 100 K, and relaxed it. r²SCAN at 500 eV (PAW, Γ point, dipole correction) then relaxed it for up to 12 steps, towards 0.12 eV/Å. Atoms tagged 0 stayed where the potentials put them, and those tagged 2 moved as one body. The undoped stacks' and crystalline oxides' values were calculated beforehand in the DFT code, with the same PAW files. A threshold shift is the vacuum step of a blank, which is the same stack with a layer of HfO₂, less this stack's.", "check_against_measurements": "This method missed its check: for six elements, differences between mean shifts were 0.32 V off, where 0.25 was allowed and predicting no change gives 0.44. That supports a large change's direction, and not its size. The other quantities are unchecked. No measured shift was compared for Be. Measured with Y alone, in other stacks: −0.14 V for 0.1 nm of its oxide, and −0.22 V for 0.7 nm (Zheng et al., IEEE Transactions on Electron Devices, 2022).", "limits": "There is no silicon channel, gate metal or fixed charge, and the layer was put at the interface by hand. The potentials have no explicit long-range electrostatics. PET-MAD's energies favour large dipoles more than r²SCAN's do, so it probably exaggerates differences between layers. The slab's free faces can set its gap. The melt's height is fixed by an assumed volume for each oxide, which the added thickness mostly repeats.", "note": "This is one small glass. Its step scatters from glass to glass by 0.6 to 1.2 V, depending on the layer, so only the mean of many is a prediction. A state's shares are as the DFT code divides it among the atoms, and another division would give other shares.", "zero_of_the_shifts": "The blank only adds HfO₂ to HfO₂, which should shift nothing, yet its vacuum step lies 0.26 ± 0.05 V from that of the stack with no layer, for an unknown cause. So the zero of these shifts is unsure by about that much, and those from the blank were mostly more negative than the measured ones. This layer's mean shift is negative from the blank and positive from the stack with no layer, so the calculation doesn't show which way it moves a threshold.", "threshold_shift_of_all_cells_V": {"mean": -0.148, "standard_error": 0.07, "cells": 128, "mean_from_the_stack_with_no_layer": 0.117}, "r2SCAN": {"vacuum_step_hafnia_less_silica_eV": -0.654, "slab_gap_eV": 4.169, "highest_filled_state_shares": {"O": 0.95, "Si": 0.0, "Hf": 0.05, "Be": 0.0, "Y": 0.01}, "lowest_empty_state_shares": {"O": 0.4, "Si": 0.0, "Hf": 0.59, "Be": 0.0, "Y": 0.01}, "threshold_shift_V": -1.252, "largest_force_left_eV_per_angstrom": 0.108, "dopants": {"Be": {"effective_coordination_number": 3.9, "oxygen_bond_angstrom": 1.642, "share_of_its_oxygens_on_Si": 0.31, "share_of_its_oxygens_on_Hf": 0.77}, "Y": {"effective_coordination_number": 5.39, "oxygen_bond_angstrom": 2.282, "share_of_its_oxygens_on_Si": 0.33, "share_of_its_oxygens_on_Hf": 0.67}}, "Si_O_Si_bridges": 44, "oxygens_on_one_Si": 8, "O_O_bonds": 0}, "structure_from_the_learned_potentials": {"cell_angstrom": [10.5, 10.5, 28.0], "elements": "O O O O O Si O Si O O O O Si O Si O Si O Si O O O O Si O Si Si Si O Si O O O Si O Si Si O Si Si O O Si O O Si O Si O O O O O O O Si Si O O O O Si O O O O O O Si O O Si O Hf O O O O Hf Hf O O Hf O O Hf O O Hf O Hf O O O O O Hf O Hf O O O O O O O Hf O O O Hf Hf Hf O O Hf O Hf Hf O O O Hf Hf Hf O O O O O O Hf Hf Hf O O Hf O O O O O O Hf Be O O O Be O O O Y Y O Be Be Y Y O O O", "tags": "000101110101011001100000000101101110000000101101110011000101111110111101122221211211221121212222121122221221211221121212221111222112111211111212111111111111111111", "positions_angstrom": [[1.98, 3.914, 7.89], [7.871, 2.614, 8.008], [5.545, 5.747, 6.512], [5.35, 8.062, 10.431], [4.013, 0.08, 5.932], [1.958, 9.329, 12.31], [3.256, 3.747, 10.556], [2.081, 4.799, 11.087], [9.98, 6.447, 5.13], [10.447, 2.016, 12.517], [4.756, 4.007, 8.28], [6.853, 0.688, 11.784], [0.583, 4.335, 8.62], [7.232, 9.616, 9.743], [3.382, 6.707, 12.951], [0.914, 9.46, 8.87], [7.845, 2.907, 6.393], [1.406, 3.979, 12.269], [1.896, 0.088, 9.507], [8.814, 4.104, 5.872], [8.344, 1.584, 5.558], [6.611, 7.559, 8.189], [1.002, 4.284, 5.476], [5.262, 9.753, 6.548], [1.362, 9.98, 6.356], [8.335, 0.04, 6.08], [10.143, 5.045, 5.971], [10.046, 1.438, 11.081], [5.351, 8.254, 5.925], [5.663, 6.658, 11.196], [8.538, 5.589, 15.259], [2.798, 0.661, 8.184], [9.191, 4.736, 12.356], [7.841, 10.064, 11.19], [4.508, 1.789, 12.493], [9.176, 7.733, 5.769], [5.084, 4.227, 6.71], [10.095, 8.07, 7.066], [2.203, 3.553, 6.302], [0.196, 9.522, 7.421], [6.27, 3.27, 6.142], [4.989, 9.603, 8.135], [6.021, 2.101, 12.056], [9.394, 0.018, 7.335], [8.765, 2.353, 10.616], [4.772, 3.986, 9.902], [2.123, 1.965, 5.997], [9.59, 7.937, 12.308], [9.374, 0.01, 10.867], [5.042, 5.524, 10.255], [6.756, 10.362, 6.419], [8.835, 9.25, 5.151], [2.633, 6.217, 11.598], [2.858, 8.241, 13.176], [10.26, 2.956, 8.792], [2.582, 0.539, 6.584], [6.294, 7.138, 6.642], [2.588, 9.885, 10.857], [7.734, 7.048, 5.961], [4.965, 6.76, 12.649], [8.467, 4.74, 9.708], [8.607, 5.591, 11.111], [7.169, 6.216, 11.482], [0.482, 8.752, 12.102], [1.061, 1.288, 10.317], [10.331, 5.324, 7.573], [5.825, 2.96, 10.591], [0.972, 5.103, 9.961], [8.708, 3.187, 9.26], [6.781, 2.946, 13.188], [3.7, 4.014, 5.894], [6.018, 8.753, 9.126], [1.044, 7.583, 15.759], [1.718, 7.292, 21.342], [5.215, 0.609, 22.87], [10.467, 0.922, 21.043], [5.214, 3.416, 22.808], [0.725, 4.311, 16.793], [8.718, 2.042, 21.337], [5.244, 1.117, 17.399], [4.081, 0.384, 15.883], [1.715, 0.609, 22.865], [3.488, 3.732, 18.722], [5.277, 7.74, 19.073], [5.219, 8.669, 22.816], [5.219, 7.293, 21.346], [9.544, 6.916, 11.032], [10.172, 6.82, 17.636], [3.468, 9.958, 22.441], [5.659, 4.704, 15.559], [10.469, 9.96, 22.439], [3.143, 5.751, 14.204], [3.467, 0.923, 21.05], [8.718, 5.856, 22.867], [5.213, 5.855, 22.869], [6.972, 8.701, 20.864], [0.028, 3.772, 18.717], [10.467, 6.175, 21.047], [3.796, 4.244, 15.334], [6.935, 2.478, 17.08], [1.716, 5.856, 22.863], [3.467, 6.176, 21.047], [1.714, 3.416, 22.802], [6.967, 6.177, 21.054], [3.351, 5.233, 16.987], [3.461, 3.446, 20.852], [10.465, 4.705, 22.432], [1.575, 10.011, 18.378], [10.467, 8.696, 20.861], [8.736, 4.608, 18.46], [0.423, 2.684, 15.682], [3.464, 4.706, 22.433], [5.216, 2.041, 21.34], [8.472, 2.158, 19.223], [9.072, 1.896, 15.648], [6.969, 9.959, 22.445], [5.189, 2.354, 19.174], [1.716, 2.041, 21.334], [7.147, 8.778, 18.706], [1.721, 8.667, 22.811], [8.716, 3.417, 22.806], [10.462, 3.447, 20.849], [8.607, 0.976, 17.506], [1.643, 6.387, 17.331], [10.308, 8.721, 18.671], [1.688, 7.538, 19.118], [6.966, 3.45, 20.854], [6.968, 0.927, 21.056], [8.719, 8.668, 22.819], [10.489, 1.952, 17.734], [3.383, 7.91, 17.02], [6.966, 4.706, 22.438], [7.032, 3.658, 18.79], [3.336, 8.908, 18.795], [8.644, 7.602, 19.329], [8.722, 0.61, 22.867], [9.238, 7.389, 15.985], [2.005, 2.223, 19.08], [2.539, 2.702, 14.66], [1.656, 1.022, 16.279], [1.757, 4.878, 19.0], [3.476, 8.699, 20.86], [8.829, 10.089, 19.042], [8.719, 7.295, 21.347], [1.404, 1.1, 17.999], [9.571, 9.332, 16.768], [8.216, 8.861, 12.251], [5.376, 4.863, 18.614], [3.058, 1.601, 15.848], [7.29, 7.587, 16.984], [4.577, 10.362, 18.705], [1.953, 0.002, 13.421], [7.609, 3.575, 15.033], [2.263, 9.424, 15.521], [9.64, 7.142, 13.734], [10.381, 3.645, 12.775], [9.462, 5.443, 13.955], [5.362, 6.479, 17.149], [2.445, 1.981, 12.505], [10.241, 3.992, 14.299], [6.866, 10.377, 17.375], [3.814, 2.699, 16.892]]}, "structure_after_r2SCAN": {"cell_angstrom": [10.5, 10.5, 28.0], "elements": "O O O O O Si O Si O O O O Si O Si O Si O Si O O O O Si O Si Si Si O Si O O O Si O Si Si O Si Si O O Si O O Si O Si O O O O O O O Si Si O O O O Si O O O O O O Si O O Si O Hf O O O O Hf Hf O O Hf O O Hf O O Hf O Hf O O O O O Hf O Hf O O O O O O O Hf O O O Hf Hf Hf O O Hf O Hf Hf O O O Hf Hf Hf O O O O O O Hf Hf Hf O O Hf O O O O O O Hf Be O O O Be O O O Y Y O Be Be Y Y O O O", "tags": "000101110101011001100000000101101110000000101101110011000101111110111101122221211211221121212222121122221221211221121212221111222112111211111212111111111111111111", "positions_angstrom": [[1.98, 3.914, 7.89], [7.871, 2.614, 8.008], [5.545, 5.747, 6.512], [5.332, 8.054, 10.416], [4.013, 0.08, 5.932], [1.958, 9.313, 12.24], [3.266, 3.751, 10.534], [2.091, 4.803, 11.048], [9.98, 6.447, 5.13], [10.437, 2.02, 12.483], [4.756, 4.007, 8.28], [6.868, 0.655, 11.748], [0.583, 4.335, 8.62], [7.234, 9.611, 9.697], [3.371, 6.709, 12.9], [0.914, 9.46, 8.87], [7.845, 2.907, 6.393], [1.398, 3.974, 12.204], [1.902, 0.083, 9.491], [8.814, 4.104, 5.872], [8.344, 1.584, 5.558], [6.611, 7.559, 8.189], [1.002, 4.284, 5.476], [5.262, 9.753, 6.548], [1.362, 9.98, 6.356], [8.335, 0.04, 6.08], [10.143, 5.045, 5.971], [10.038, 1.436, 11.052], [5.351, 8.254, 5.925], [5.669, 6.658, 11.185], [8.42, 5.597, 15.048], [2.798, 0.661, 8.184], [9.182, 4.728, 12.237], [7.856, 10.054, 11.134], [4.467, 1.634, 12.321], [9.176, 7.733, 5.769], [5.084, 4.227, 6.71], [10.095, 8.07, 7.066], [2.203, 3.553, 6.302], [0.196, 9.522, 7.421], [6.27, 3.27, 6.142], [4.989, 9.603, 8.135], [5.972, 2.026, 11.964], [9.394, 0.018, 7.335], [8.752, 2.35, 10.602], [4.785, 3.968, 9.89], [2.123, 1.965, 5.997], [9.606, 7.918, 12.177], [9.383, 0.008, 10.799], [5.092, 5.492, 10.261], [6.756, 10.362, 6.419], [8.835, 9.25, 5.151], [2.655, 6.226, 11.528], [2.865, 8.247, 13.112], [10.26, 2.956, 8.792], [2.582, 0.539, 6.584], [6.294, 7.138, 6.642], [2.618, 9.88, 10.81], [7.734, 7.048, 5.961], [4.962, 6.745, 12.631], [8.422, 4.738, 9.645], [8.591, 5.61, 11.025], [7.185, 6.258, 11.463], [0.508, 8.704, 11.971], [1.061, 1.28, 10.295], [10.331, 5.324, 7.573], [5.82, 2.891, 10.508], [0.976, 5.128, 9.935], [8.702, 3.185, 9.253], [6.651, 2.928, 13.092], [3.7, 4.014, 5.894], [6.008, 8.747, 9.12], [0.966, 7.535, 15.594], [1.615, 7.235, 21.123], [5.112, 0.552, 22.651], [10.364, 0.865, 20.825], [5.111, 3.359, 22.589], [0.684, 4.25, 16.623], [8.615, 1.985, 21.118], [5.177, 1.053, 17.222], [3.986, 0.319, 15.748], [1.612, 0.552, 22.646], [3.395, 3.703, 18.536], [5.176, 7.648, 18.886], [5.116, 8.612, 22.597], [5.115, 7.236, 21.128], [9.534, 6.922, 10.884], [10.074, 6.782, 17.447], [3.365, 9.9, 22.223], [5.586, 4.676, 15.412], [10.366, 9.902, 22.221], [3.078, 5.737, 14.121], [3.364, 0.866, 20.831], [8.615, 5.799, 22.648], [5.11, 5.798, 22.651], [6.868, 8.644, 20.646], [-0.055, 3.713, 18.519], [10.364, 6.118, 20.829], [3.736, 4.194, 15.208], [6.836, 2.424, 16.863], [1.613, 5.798, 22.644], [3.364, 6.119, 20.828], [1.611, 3.359, 22.584], [6.864, 6.12, 20.836], [3.271, 5.188, 16.841], [3.358, 3.388, 20.634], [10.362, 4.648, 22.213], [1.528, 9.964, 18.115], [10.364, 8.639, 20.643], [8.642, 4.527, 18.206], [0.354, 2.64, 15.496], [3.36, 4.649, 22.215], [5.113, 1.984, 21.122], [8.363, 2.093, 19.01], [9.002, 1.877, 15.438], [6.866, 9.902, 22.227], [5.097, 2.287, 18.968], [1.613, 1.984, 21.115], [7.035, 8.763, 18.503], [1.617, 8.61, 22.592], [8.613, 3.36, 22.587], [10.359, 3.39, 20.63], [8.518, 0.931, 17.277], [1.559, 6.342, 17.143], [10.215, 8.672, 18.472], [1.609, 7.507, 18.91], [6.862, 3.393, 20.636], [6.864, 0.87, 20.837], [8.616, 8.611, 22.6], [10.394, 1.891, 17.533], [3.315, 7.857, 16.825], [6.862, 4.649, 22.22], [6.939, 3.595, 18.583], [3.283, 8.86, 18.594], [8.535, 7.578, 19.111], [8.619, 0.553, 22.648], [9.144, 7.371, 15.807], [1.901, 2.176, 18.866], [2.515, 2.659, 14.489], [1.591, 1.024, 16.101], [1.656, 4.838, 18.836], [3.373, 8.642, 20.641], [8.735, 10.042, 18.81], [8.615, 7.238, 21.128], [1.319, 1.063, 17.78], [9.524, 9.314, 16.548], [8.242, 8.849, 12.173], [5.288, 4.799, 18.42], [3.004, 1.567, 15.683], [7.204, 7.574, 16.79], [4.639, 10.233, 18.548], [1.876, -0.009, 13.33], [7.537, 3.574, 14.898], [2.146, 9.403, 15.442], [9.635, 7.105, 13.58], [10.379, 3.665, 12.693], [9.411, 5.437, 13.811], [5.278, 6.449, 16.973], [2.422, 1.942, 12.389], [10.208, 4.033, 14.195], [6.802, 10.328, 17.116], [3.751, 2.651, 16.714]]}, "run_times": ["melt and quench of 2 cells with the learned potential PET-MAD, 64 runs (162 atoms): 2,547 to 5,842 s each on 4 vCPUs (AMD EPYC, Intel Xeon).", "r²SCAN relaxation, 128 runs (162 atoms): 96 to 943 s each on 16 vCPUs (AMD EPYC, Intel Xeon).", "HSE06 single point, 4 runs (162 atoms): 410 to 901 s each on 16 vCPUs (AMD EPYC, Intel Xeon)."]}